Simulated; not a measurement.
{"formula": "La2OSeF2", "space_group": "R-3m", "property": "point defect", "of": {"defect": "Br on Se's site"}, "method": {"name": "HSE06 supercell at one k-point, with the atoms held where r²SCAN left them after a search in PBEsol, and corrected for its size", "program": "VASP 6.6.1, with our DFT code for the band gap and the permittivities, and pydefect 0.10.1 for the correction", "known_error": "Twenty donors' levels were 0.13 eV from measured ones on average, but the eight deeper than 0.1 eV were 0.3 off and the worst 1.2."}, "notes": ["Charges from +1 to −1 were calculated, in a supercell of 84 atoms whose images lie 11.0 Å apart. There, at one mean-value k-point, away from Γ, VASP relaxed ten defect structures with PBEsol, and then, with r²SCAN, the best at each charge that the defect held. A relaxation stops, often at its first step in the second functional, once it is predicted to gain under 4 meV more in the first or 8 meV in the second, and that gain is counted. One that runs out of steps may have up to 50 meV left. The size correction (after Kumagai and Oba) uses a static permittivity of 15.7 to 15.9 by axis.", "Only the nearest neighbours are listed, so longer bonds may be left out.", "The remaining notes are on the crystal's structure and ground state.", "The gap in r²SCAN is typically 20 to 30% too narrow, by our tests."], "caution": "Some of these results are doubtful; see the notes after them.", "structure": {"cell": {"a": 4.154, "c": 44.643}, "sites": [["La", "6c", 0, 0, 0.1332], ["La", "6c", 0, 0, 0.2934], ["O", "6c", 0, 0, 0.1862], ["Se", "6c", 0, 0, 0.4207], ["F", "6c", 0, 0, 0.0358], ["F", "6c", 0, 0, 0.348]], "relaxed_in": "r²SCAN", "starting_structure": "a calculated one from the Open Quantum Materials Database"}, "values": {"host_band_gap_eV": 3.76, "stable_charges": [1, 0], "transition_levels": [{"charges": "+1/0", "above_valence_band_eV": null, "below_conduction_band_eV": null}]}, "ground_state": {"method": "r²SCAN", "program": "our DFT code", "energy_above_hull_meV_per_atom": 16, "magnetic_order": "none"}, "notes_on_the_results": {"notes": ["VASP then ran HSE06 on two of the defect's structures and on the perfect cell, with the atoms held. Those are the states that were stable in r²SCAN or might become so, and the hybrid hasn't tested any other charge. The valence-band top is the perfect cell's highest level, moved by r²SCAN's step from its k-point to the true top, and the gap of 3.8 eV is HSE06's by our DFT code.", "A carrier that is widely spread in r²SCAN isn't shown to be localised in the hybrid. In so small a cell its exchange with itself and the size correction then make its level too deep, so that isn't settled.", "As the Fermi level rises through the gap, the defect's charge goes from +1 to 0. (+1/0) isn't settled, and came out 3.25 eV above the valence-band top and 0.51 eV below the conduction-band bottom. No negative state was found to be stable in the gap.", "Counting from the valence-band top, the study from r²SCAN's energies, in the same gap, has (+1/0) not settled.", "At a charge of +1, it has 6 La at 3.23 to 3.30 Å, 4 F at 3.24 Å and 3 O at 3.55 Å, where Se had 6 La at 3.15 to 3.20 Å, 4 F at 3.24 to 3.32 Å and 3 O at 3.59 Å. At a charge of 0, with one unpaired electron and 71% of the atoms' spin on six La, it has 6 La at 3.23 to 3.30 Å, 4 F at 3.23 Å and 3 O at 3.51 to 3.55 Å, where Se had 6 La at 3.15 to 3.20 Å, 4 F at 3.24 to 3.32 Å and 3 O at 3.59 Å.", "At a charge of 0 the structure wasn't relaxed in the hybrid, and may spread the electron too far in so polar a crystal, so its level may be deeper.", "Much of the conduction-band bottom lies on La, whose 4f levels r²SCAN misplaces, so the defect's levels are less sure than usual. At a charge of −1 the extra electrons spread widely from each of the search's usual starting structures that settled in PBEsol, whose conduction band lies too low. A DX centre isn't ruled out.", "HSE06 often makes so wide a gap too narrow, by a few tenths of an eV or, in the widest, by over 2 eV, so levels may lie further from one edge or both than is given, and one just inside the true gap may be missed.", "The remaining notes are on the crystal's structure and ground state.", "The crystal lies 16 meV per atom above another structure of this formula, one from OQMD in space group P6_3/m."]}, "run_times": {"this_property": ["Our DFT code, r²SCAN single point (12 atoms, 49 k-points): 5 s on 4 vCPUs (AMD EPYC).", "Our DFT code, HSE06 single point with band energies (12 atoms, 25 k-points, bands at 3 k-points): 45 s on 16 vCPUs (AMD EPYC).", "Our DFT code, r²SCAN single point with band energies (12 atoms, 100 k-points, bands at 4 k-points): 11 s on 4 vCPUs (AMD EPYC).", "Our DFT code, r²SCAN DFPT Γ-point phonons, permittivity and Born charges with their ground state (12 atoms, 49 k-points, further k-points of its own for the field's response): 29 s on 16 vCPUs (AMD EPYC).", "pydefect, finite-size charge corrections, 17 runs: 2 to 4 s each on 4 vCPUs, summing to 40 s.", "Its runs, timed or not, include those on the perfect crystal, and the semilocal search for the defect's structures."]}}